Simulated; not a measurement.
{"step": "MoO2Cl2* → MoOCl2* + O*", "covered_by": "CH3*, 8 in the cell, or 6.5 a nm²", "face": "tetragonal MoSi₂(112)", "about": "Part of a network of reactions for the thermal atomic layer deposition of MoSi2 on itself. The slab was cut from the crystal at rev-vdW-DF2's lattice (a = 3.215, c = 7.867 Å), and is 8.3 Å thick, with its lowest 57% of atoms held and Si outermost. In rev-vdW-DF2 it had the lowest surface energy of 19 endings of 9 low-index faces that aren't polar, each in its smallest cell, at chemical potentials midway between those of the film's equilibria with its two neighbouring solids. In rev-vdW-DF2's tests of this slab with Cl, CO and an adatom, a finer k-mesh than the energies' moved an energy of adsorption by up to 0.02 eV (1.8%), a wider cell (where the site was the same) by 0.03 eV (2.3%), and more held layers by 0.09 eV (7.4%), where the percentages are of those energies' mean size. Its outer atoms shift off their symmetric places, in patterns that lie within 0.02 eV a cell of one another. The film is taken to be this form of the crystal, though it may grow in another, or be amorphous.", "method": "Plane-wave PAW DFT in our DFT code. rev-vdW-DF2 made the structures and vibrations, from starts that learned potentials proposed, and r²SCAN+rVV10, optB88-vdW and RPBE are single points on those structures. optB88-vdW is close kin to rev-vdW-DF2, so their agreement shows little. RPBE has no dispersion, so it binds large fragments too weakly, to the slab and to each other. A star marks what is adsorbed. Energies are electronic, with no zero-point energy unless they say so. PET-MAD ran with D3 dispersion. The slab is Mo24Si60, with its lowest 48 atoms held, in a cell of 1.24 nm² by 25 Å, with a dipole correction. Its k-mesh is 2×2 shifted for structures and 3×3 for energies, which are extrapolated from a Gaussian smearing of 0.2 eV. Each energy had a search for lower electronic states. rev-vdW-DF2's also tested for a magnet, and the other methods have spin only where it found one. In a bond or a structure the slab's atoms are marked (s) and the layer's (l), and z is from the slab's highest atom under the layer alone. Atoms count as bonded within 1.22 times the sum of their covalent radii plus 0.1 Å, and hollows of different stacking aren't told apart. Wavenumbers are with the slab held still, so by the reduced mass the stretch of a bond to one of its atoms is too low, by up to about half where that atom is much the lighter. The layer is held still too, so the stretch of a heavy atom's bond to one of its light atoms can be several times too low. The layer's copies are spectators, and whatever the equation names is added to them. Every structure has that same count, which stay whole on the slab but are arranged anew, and its energy is taken against the layer alone, as its own search arranged it, which needn't be the lowest way. What is added can squeeze the spectators into the rest of a small cell, which can cost more than on a wide face at this coverage. Only a metal atom that is added, bare or in a complex, may bond to spectators, and not if one of its ligands is their like. Any other bond to one counts as another species, and so as another step. Whether such a layer would form, or last at a process's temperature, isn't tested here. Each reactant and product is at its lowest found, in a cell of its own with the whole layer. But MoO2Cl2* was sought by landing the free molecule, so a lower form may lie behind a barrier. A path may pass through such a form, and the values still count from the given one.", "the_layer_alone_in_rev-vdW-DF2": {"copies_by_their_bonds": {"C to 1 Si": 7, "C to 1 Mo and 1 Si; H to 1 Mo": 1}, "it_rebuilds_the_face": "It moves atoms of the slab by up to about 1.2 Å."}, "search": "The learned potential PET-MAD began 18 scans and 40 guesses with the bonds half made, tried tops in 112 further arrangements of the spectators, and refined the lowest. A further search put DFT's top on the clean face among the spectators. DFT tried only the lowest few paths, and a lower one may exist. Moves between sites, of the spectators too, are taken to be faster than the step.", "known_errors": ["Against 15 barriers of small molecules on Ru, Rh, Ir and NiAl, derived from measurements (three are those of functionals that match molecular beams, one of them RPBE), the mean absolute error was 0.41 eV (46% of the mean size) in rev-vdW-DF2, 0.50 (55%) in r²SCAN+rVV10, 0.35 (39%) in optB88-vdW and 0.16 (18%) in RPBE. On average rev-vdW-DF2 put the 7 from the gas 0.56 eV (77%) too low, the 5 splittings on the surface 0.29 eV (31%) too low and the 3 recombinations 0.28 eV (22%) too high. In rev-vdW-DF2, 29 differences between them of over 0.2 eV (0.87 on average) were 58% off, and 86% had the right sign. So rev-vdW-DF2 missed our pass mark (0.2 eV and 25%, with differences under 50% off and 85% right in sign). RPBE met it. Trends between faces are barely tested. No measured case had a halogen, a precursor or a large ligand, or was on Mo or a silicide.", "In all 26 whole reactions that were checked against tabulated enthalpies (of metal halides, carbonyls and RuO₄), all four methods put the way from the gaseous precursor to the film too far uphill, by a mean 1.6 to 1.9 eV a molecule (47% to 57% of the mean size). Their spread doesn't show this error, and how it's shared among the steps is unknown.", "That check is of clean faces. Among spectators only two values were checked, water's binding among O on Ru and CO's barrier to burning among O on Rh (with 0.44 of a layer, against the measured 0.5), and the mean absolute error was 0.18 eV (20% of the mean size) in rev-vdW-DF2, 0.33 (37%) in r²SCAN+rVV10, 0.18 (21%) in optB88-vdW and 0.27 (30%) in RPBE. These are too few for a pass.", "A lower arrangement may exist. A fragment that is no step's reactant has seldom had such a start.", "Of 161 random states and tops on covered faces, a search twice as long from another seed found one lower by over 0.1 eV for 29 (18%), by 1.12 eV at most, and only a higher one for 25. It found one for 1 of the 2 that had none.", "In 14 random cases with no spin in the narrower cells, VASP's r²SCAN+rVV10 gave the saddles' heights over their two ends within 0.008 eV of this program's on average (1.0% of their mean size), and 0.04 eV at worst."], "outcome": "The top is a saddle that was converged on DFT's forces, with a negative curvature along its mode. DFT relaxations from its two sides gave the structures before and after it. Those could stop at 0.05 eV/Å, so either may be a shelf and no true minimum.", "top_above_the_reactants_eV": {"covered": {"rev-vdW-DF2": 0.56, "r²SCAN+rVV10": 0.59, "optB88-vdW": 0.56, "RPBE": 0.56, "range": "0.03 eV, 5% of their mean size (0.03 eV without RPBE)"}, "clean": {"rev-vdW-DF2": 0.39, "r²SCAN+rVV10": 0.17, "optB88-vdW": 0.47, "RPBE": 0.52}}, "top_above_the_free_molecule_eV": {"covered": {"rev-vdW-DF2": -1.94, "r²SCAN+rVV10": -2.42, "optB88-vdW": -2.11, "RPBE": 0.55, "range": "2.97 eV, 169% of their mean size (0.48 eV without RPBE)", "signs": "differ, but only by RPBE's"}, "clean": {"rev-vdW-DF2": -2.57, "r²SCAN+rVV10": -3.07, "optB88-vdW": -2.55, "RPBE": -0.88}}, "rise_of_the_top_from_the_clean_face_eV": {"rev-vdW-DF2": 0.63, "r²SCAN+rVV10": 0.66, "optB88-vdW": 0.44, "RPBE": 1.43, "range": "0.99 eV, 125% of their mean size (0.22 eV without RPBE)", "signs": "agree"}, "entrance": "PET-MAD pressed the molecule through the layer onto the slab and lifted it off in several ways, and DFT relaxed only the highest point of the lowest one or two, with the height of its centre held and springs that keep its bonds from stretching far, which can raise it. A point whose layer then moved by over 0.8 Å is passed over, so the easiest way in may be lower. It lay 5.6 Å from the slab, and at -0.18 eV against the free molecule in rev-vdW-DF2. So no clear barrier over the gas was seen, but the potential may hide one further in. The layer moved by up to 0.4 Å in that relaxation, so a point further in may lie higher.", "rates": {"about": "By transition-state theory, at kT/h over the highest in free energy of the top and the two sides, with no tunnelling, diffusion or count of equivalent paths. Where two fragments meet, a constant is per site, and is to be multiplied by both coverages. The adsorbate's atoms vibrate harmonically on a rigid slab, with imaginary modes and those under 50 cm⁻¹ raised to that, which understates the entropy of what is loosely bound. They leave out the layer's own vibrations and the entropy of its arrangements. The products apart have no energy here, so no rise to them is counted.", "°C": [200, 300, 400], "forward": {"rev-vdW-DF2_zero_point_change_to_the_top_eV": -0.02, "rev-vdW-DF2_prefactor_over_the_top_at_300_°C_per_s": "7.3e+12", "log10_rate_constant_per_s": {"rev-vdW-DF2": [7.1, 8.1, 8.8], "r²SCAN+rVV10": [6.7, 7.8, 8.6], "optB88-vdW": [7.1, 8.2, 8.9], "RPBE": [7.1, 8.1, 8.8], "range": [0.4, 0.4, 0.3], "range_without_RPBE": [0.4, 0.4, 0.3]}}, "from_the_gas": {"about": "Of an ideal gas that is trapped at every collision, and then either leaves or takes this step, on 15 sites a nm². It assumes a free way to where the path begins, which may be a ready hole in the layer, so the real chance may be orders of magnitude lower.", "collisions_per_site_and_s_at_10_Pa": [5700.0, 5200.0, 4800.0], "log10_chance_per_collision_if_the_way_in_is_free": {"rev-vdW-DF2": [0.0, 0.0, 0.0], "r²SCAN+rVV10": [0.0, 0.0, 0.0], "optB88-vdW": [0.0, 0.0, 0.0], "RPBE": [-12.7, -11.5, -10.6], "range": [12.7, 11.5, 10.6], "range_without_RPBE": [0.0, 0.0, 0.0]}}}, "in_rev-vdW-DF2": {"apart": {"MoO2Cl2*": "Mo to 2 Mo and 5 Si; Cl to 1 Si; O to 1 Mo and 1 Si; O to 2 Si"}, "along_the_path": {"before": {"eV_against_the_top_on_the_structures_mesh": -0.48, "parting_Mo1–O5_Å": 2.2, "bonded": "Mo to 2 Mo and 5 Si; Cl to 1 Si; O to 1 Mo and 1 Si; O to 2 Si"}, "top": {"eV_against_the_top_on_the_structures_mesh": 0.0, "parting_Mo1–O5_Å": 2.69, "bonded": "Mo to 2 Mo and 5 Si; Cl to 1 Si; O to 1 Mo and 1 Si; O to 2 Si"}, "after": {"eV_against_the_top_on_the_structures_mesh": -0.6, "parting_Mo1–O5_Å": 3.17, "bonded": "Mo to 2 Mo and 4 Si; Cl to 1 Si; O to 1 Mo and 1 Si; O to 1 Mo and 2 Si"}}, "at_the_top": {"bonds_to_the_slab_Å": {"Mo1–Si(s)": [2.52, 2.52, 2.62, 2.65, 3.08], "Mo1–Mo(s)": [2.99, 3.15], "Cl2–Si(s)": [2.25], "O4–Si(s)": [1.7], "O4–Mo(s)": [2.12], "O5–Si(s)": [1.71, 1.72]}, "own_bonds_Å": {"Mo1–Cl2": 2.56, "Mo1–Cl3": 2.42, "Mo1–O4": 2.11}, "bader_charge_e": -3.24, "bader_charges_e": {"Mo1": 0.91, "Cl2": -0.64, "Cl3": -0.59, "O4": -1.35, "O5": -1.57}, "work_function_eV": {"the_layer_alone": 4.03, "with_it": 4.66}, "wavenumbers_cm-1": "186i 82 104 120 152 181 194 201 266 302 352 411 491 608 656", "to_the_nearest_spectators_Å": ["Cl3–H(l) 2.39", "Cl2–H(l) 2.46", "O5–H(l) 2.66"], "structure_Å": "Mo1 0.00 0.00 0.34; Cl2 -1.91 0.85 1.81; Cl3 1.05 0.09 2.52; O4 1.26 -1.67 0.14; O5 -1.23 -2.37 0.65; Si(s) 0.00 -0.20 -2.18; Mo(s) -0.80 2.18 -1.55; Mo(s) 2.39 -0.92 -1.49; Si(s) 1.65 1.50 -0.83; Si(s) -1.71 -1.61 -0.82; Si(s) -2.46 0.67 -0.37; Si(s) 0.33 -3.06 0.46; H(l) 3.33 0.54 1.99; H(l) -4.36 0.81 2.03; H(l) -2.39 -4.41 1.91"}}, "doubts": ["Some of these results are doubtful; see the notes after them."], "notes_on_the_results": {"doubts": ["MoO2Cl2*, with the layer, moves an atom of the slab by about 1.5 Å, so it doesn't simply lie on the face as that was cut.", "On PET-MAD 16 of 112 starts of MoO2Cl2* broke up, so it may split where it reaches the slab, as most of those starts put it in a ready hole in the layer. Its state is only the lowest that stayed whole.", "In rev-vdW-DF2 1 of 5 starts of MoO2Cl2* on the clean face didn't stay as they were. The lowest of those became MoOCl2* + O*, 0.07 eV below the given state, which may be short-lived.", "The top, with the layer, moves an atom of the slab by about 1.46 Å, so it doesn't simply lie on the face as that was cut."]}, "run_times": ["a search for a fragment's layers with the learned potential PET-MAD (156 atoms): 6,639 s on 16 vCPUs (AMD EPYC).", "anneals by molecular dynamics, and relaxations with a learned potential, and not DFT (116 atoms): 93 s on one shared H100.", "relaxations with a learned potential, and not DFT (116 atoms): 1 s on one shared H100.", "rev-vdW-DF2 relaxation of a slab in our DFT code, 5 runs (116 atoms): 142 to 292 s each on 16 vCPUs (AMD EPYC, Intel Xeon).", "rev-vdW-DF2 single point on a slab in our DFT code, with a search for lower electronic states, 3 runs (116 to 121 atoms): 53 to 306 s each on 16 vCPUs (AMD EPYC, Intel Xeon).", "a search for a fragment's poses with the learned potential PET-MAD (89 atoms): 1,492 s on 16 vCPUs (AMD EPYC).", "a search for a step's saddles with the learned potential PET-MAD, 3 runs (89 to 121 atoms): 796 to 3,306 s each on 16 vCPUs (AMD EPYC, Intel Xeon).", "a search for a fragment's poses among spectators with the learned potential PET-MAD (121 atoms): 1,686 s on 16 vCPUs (AMD EPYC).", "rev-vdW-DF2 search for a saddle and its ends in our DFT code, with the learned potential PET-MAD choosing the steps, 2 runs (121 atoms): 476 to 2,015 s each on 16 vCPUs (AMD EPYC, Intel Xeon).", "r²SCAN+rVV10 single point on a slab in our DFT code, with a search for lower electronic states, 2 runs (116 to 121 atoms): 146 to 193 s each on 16 vCPUs (AMD EPYC, Intel Xeon).", "optB88-vdW single point on a slab in our DFT code, with a search for lower electronic states, 2 runs (116 to 121 atoms): 44 to 69 s each on 16 vCPUs (AMD EPYC).", "RPBE single point on a slab in our DFT code, with a search for lower electronic states, 2 runs (116 to 121 atoms): 36 to 39 s each on 16 vCPUs (AMD EPYC).", "rev-vdW-DF2 force constants of an adsorbate by finite differences in our DFT code (121 atoms): 392 s on 16 vCPUs (AMD EPYC)."]}